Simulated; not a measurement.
{"formula": "In2Te5", "space_group": "C2/m", "property": "Seebeck coefficient against doping and temperature", "of": {"carriers": "holes"}, "method": {"name": "Boltzmann equation at a constant relaxation time, on r²SCAN's bands with spin–orbit coupling and without rVV10", "program": "The DFT code and BoltzTraP2 26.3.1", "known_error": "In our tests on 18 doped crystals with gaps under 1 eV in r²SCAN, it missed 76 measured coefficients by 24 μV/K in the median, and nine in ten by under 100. Our checks add no k-points between the lines that a note describes, so a value can occasionally be off by several times what they show, above all where many bands cross near an edge, as in a supercell."}, "notes": ["Each mass is that of one parabolic band with as many holes and the same conductivity or Seebeck coefficient. Those are of the holes alone, and count the undoped crystal's own among them.", "The values without an axis are for grains of all orientations side by side. In so low a symmetry the axes are the conductivity's principal ones, which are found anew at each doping and temperature.", "While one sign of carrier conducts, the coefficient depends on how the relaxation time changes with energy, and not on its length. The second set of values has scattering in proportion to the density of states, which in doped crystals missed measurements by more, nearly always falling short, and sometimes had the wrong sign.", "The highest power factor is sought among the dopings of 10¹⁷ to 10²¹ per cm³ that give the coefficient the carriers' own sign, and leave the Fermi level within 0.5 eV of the gap.", "Doping only moves the Fermi level in the static crystal's bands, which is crude at 10²¹ per cm³. Phonon drag and polarons are left out, and whether the crystal can be so doped or so heated isn't calculated.", "The remaining notes are on the crystal's structure and ground state.", "Without spin–orbit coupling, a narrow gap in r²SCAN+rVV10 of a compound of Sb, Te, Hg or Tl can be too wide as well as too narrow."], "caution": "Some of these results are doubtful; see the notes after them.", "values": {"net_doping_per_cm3": [1e+18, 1e+19, 1e+20, 1e+21], "seebeck_coefficient_microvolt_per_K": {"300 K": [531, 336, 165, 54], "600 K": [645, 449, 258, 101], "900 K": [211, 497, 316, 141]}, "seebeck_coefficient_with_scattering_by_density_of_states_microvolt_per_K": {"300 K": [444, 250, 89, 5], "600 K": [551, 361, 174, 40], "900 K": [-264, 371, 236, 79]}, "seebeck_coefficient_by_axis_microvolt_per_K": {"best conducting": {"300 K": [522, 328, 158, 49], "600 K": [636, 440, 250, 94], "900 K": [305, 493, 308, 135]}, "second": {"300 K": [534, 339, 169, 62], "600 K": [655, 459, 269, 114], "900 K": [180, 512, 328, 153]}, "third": {"300 K": [570, 373, 186, 50], "600 K": [655, 462, 267, 94], "900 K": [41, 475, 315, 131]}}, "conductivity_over_relaxation_time_1e18_per_ohm_m_s": {"300 K": [0.056, 0.55, 4.9, 31], "600 K": [0.04, 0.39, 3.7, 27], "900 K": [0.064, 0.31, 2.9, 23]}, "conductivity_over_relaxation_time_by_axis_1e18_per_ohm_m_s": {"best conducting": {"300 K": [0.098, 0.95, 8.2, 47], "600 K": [0.065, 0.64, 6.0, 40], "900 K": [0.089, 0.48, 4.6, 35]}, "second": {"300 K": [0.052, 0.51, 4.6, 32], "600 K": [0.039, 0.38, 3.7, 29], "900 K": [0.064, 0.32, 3.1, 26]}, "third": {"300 K": [0.017, 0.18, 1.8, 13], "600 K": [0.015, 0.15, 1.5, 11], "900 K": [0.038, 0.12, 1.2, 9.3]}}, "undoped_seebeck_coefficient_microvolt_per_K": {"600 K": -164, "900 K": -161}, "undoped_seebeck_coefficient_with_scattering_by_density_of_states_microvolt_per_K": {"600 K": -590, "900 K": -415}, "undoped_seebeck_coefficient_by_axis_microvolt_per_K": {"best conducting": {"600 K": -456, "900 K": -61}, "second": {"600 K": 75, "900 K": -301}, "third": {"600 K": -42, "900 K": -100}}, "undoped_conductivity_over_relaxation_time_1e18_per_ohm_m_s": {"600 K": 0.0023, "900 K": 0.064}, "undoped_conductivity_over_relaxation_time_by_axis_1e18_per_ohm_m_s": {"best conducting": {"600 K": 0.0028, "900 K": 0.08}, "second": {"600 K": 0.0028, "900 K": 0.073}, "third": {"600 K": 0.0014, "900 K": 0.04}}, "undoped_carriers_of_each_sign_per_cm3": {"600 K": 2.2e+16, "900 K": 7.1e+17}, "fermi_level_below_the_valence_band_top_eV": {"300 K": [-0.09, -0.03, 0.04, 0.18], "600 K": [-0.26, -0.14, -0.01, 0.16], "900 K": [-0.43, -0.27, -0.09, 0.13]}, "conductivity_mass_in_electron_masses": {"300 K": [0.51, 0.52, 0.58, 0.92], "600 K": [0.71, 0.72, 0.76, 1.1], "900 K": [0.93, 0.93, 0.96, 1.2]}, "seebeck_mass_in_electron_masses": {"300 K": [1.3, 1.4, 1.5, 1.8], "600 K": [1.6, 1.6, 1.7, 1.8], "900 K": [1.8, 1.8, 1.8, 1.9]}, "highest_power_factor_over_relaxation_time_1e10_W_per_m_K2_s": {"300 K": 14, "600 K": 32, "900 K": 48}, "doping_at_that_power_factor_per_cm3": {"300 K": 2e+20, "600 K": 4e+20, "900 K": 7e+20}, "seebeck_coefficient_at_that_power_factor_microvolt_per_K": {"300 K": 126, "600 K": 158, "900 K": 167}, "gap_of_these_bands_eV": 0.82}, "structure": {"cell": {"a": 13.619, "b": 4.325, "c": 9.984, "beta": 124.38}, "sites": [["In", "4i", 0.3837, 0, 0.6017], ["Te", "2a", 0, 0, 0], ["Te", "4i", 0.1795, 0, 0.6185], ["Te", "4i", 0.3996, 0, 0.1051]], "relaxed_in": "r²SCAN+rVV10", "starting_structure": "a calculated one from the Alexandria database"}, "ground_state": {"method": "r²SCAN+rVV10", "program": "dft", "energy_above_hull_meV_per_atom": 0, "magnetic_order": "none"}, "notes_on_the_results": {"notes": ["The undoped crystal's own electrons and holes change the coefficient by 10 μV/K or more up to 10¹⁹ per cm³ at 900 K, and the second set's often at heavier doping and lower temperature too. Those values hang on the gap, and on giving electrons and holes the same relaxation time. r²SCAN usually makes a gap too narrow.", "The bands have a gap of 0.82 eV, against a gap of 0.83 eV without spin–orbit coupling.", "Within 0.3 eV of their top, the valence bands have maxima at a point near k = (0, 0.19, 0) (2 valleys), at the zone-boundary point k = (0, 0, 0.5) (one valley, 0.03 eV lower), at a point near k = (0.01, 0.18, 0) (2 valleys, 0.23 eV lower) and at the zone-boundary point k = (0, 0, 0.5) (one valley, 0.26 eV lower). Here k is in the reciprocal axes of the conventional cell. Valleys with a barrier of under 15 meV between them count as one. Where two bands cross, the interpolation can make the crossing look like a valley.", "The sums count the calculated bands' states within 1.2 eV of the band edges, with BoltzTraP2's limit on the Fermi function's argument (fd._FD_XMAX) set to 60. For the second set, our script finds the mean squared velocity at each energy in bins of 0.005 meV, on up to eight randomly shifted k-meshes.", "BoltzTraP2 interpolated the bands from 1,556 k-points that symmetry leaves distinct, and misses further points near the edges by about 1 meV. The crystal's lattice planes lie up to 8.2 Å apart, so each k-point near a band edge was put on a line of 12 across the zone, at right angles to those planes. As a check, the sums were repeated with lines of half as many, and with a Fourier series that is smoother from one line to the next, each time with other random shifts. That changes the given tables of Seebeck coefficients and conductivities by 2% or less, with a coefficient's size taken as at least 86 μV/K and at most 500.", "The undoped values hang on the gap, and the coefficient above all on the assumption that electrons and holes have the same relaxation time. At 600 K they hold only for a perfect crystal, since a real one's defects can outnumber so few carriers. At 300 K so few carriers cross the gap that they aren't given."]}, "run_times": {"this_property": ["r²SCAN single point, 2 runs (7 atoms): 9 s (48 k-points) and 16 s (180 k-points) on 4 vCPUs (AMD EPYC).", "r²SCAN single point with band energies (7 atoms, 108 k-points, bands at 180 k-points): 10 s on 16 vCPUs (AMD EPYC).", "r²SCAN single point with band energies, 2 runs (7 atoms, 108 k-points): 16 s (bands at 56 k-points) and 19 s (bands at 75 k-points) on 4 vCPUs (AMD EPYC).", "r²SCAN+SOC single point with band energies, 3 runs (7 atoms, 81 k-points): from 17 s (bands at 55 k-points) to 1.9 min (bands at 265 k-points) on 16 vCPUs (Intel Xeon), summing to 3.5 min.", "r²SCAN+SOC single point with band energies, 5 runs (7 atoms, 81 k-points): from 79 s (bands at 212 k-points) to 84 s (bands at 211 k-points) on 16 vCPUs (Intel Xeon), summing to 6.8 min.", "BoltzTraP2, band interpolation and Boltzmann transport, 3 runs (7 atoms, 7 bands): from 17 s to 23 s (both of those: 1,556 irreducible k-points) on 4 vCPUs (AMD EPYC), summing to 62 s.", "BoltzTraP2, band interpolation and search for valleys (7 atoms, 7 bands, 504 irreducible k-points): 6 s on 4 vCPUs (AMD EPYC).", "Together these used 2.9 vCPU-hours."]}}